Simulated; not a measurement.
{"formula": "AlN", "space_group": "F-43m", "property": "the electronic and static permittivities, Born charges and optical vibrations at Γ", "method": {"name": "the dielectric response, starting from the crystal as relaxed in PBE0", "program": "our DFT code", "run_in": "PBE0", "as_run": ["Our DFT code calculated the response to a field and the vibrations at Γ by perturbation theory in PBE0, for the relaxed crystal."], "by_quantity": ["birefringence: PBE0, of the electrons alone, at long wavelengths; in size", "refractive index: PBE0, of the electrons alone, at long wavelengths"], "in_general": "Perturbation theory gives the electronic permittivity and, except in most magnets, the Born charges. Where it can't take the ground state's functional, another stands in. Harmonic vibrations give the ions' part. Against measurements, r²SCAN's electronic permittivity was typically 5% off (HSE06's 2%), at worst 31% high or 66% low, and the top frequency 3%. Across 120 crystals, r²SCAN's static permittivity was typically 4% off below 20, and 21% above. Our DFT code gives the electrons' response and force constants. A repeat uses VASP. Our own scripts take slopes where runs give only forces or Berry phases, impose symmetry and sum rules, find the modes, and apply Gonze and Lee's formulas."}, "notes": ["Our DFT code calculated the response to a field and the vibrations at Γ by perturbation theory in PBE0, for the relaxed crystal."], "structure": {"cell": {"a": 4.365}, "sites": [["Al", "4a", 0, 0, 0], ["N", "4c", 0.25, 0.25, 0.25]], "relaxed_in": "PBE0", "starting_structure": "a calculated one from the Materials Cloud three-dimensional crystals database, as copied in the data set Massive Atomic Diversity"}, "values": {"electronic_permittivity": 4.17, "static_permittivity": 8.0, "refractive_index": 2.042, "birefringence": 0, "lowest_optical_vibration_at_Γ_in_cm⁻¹": 664, "highest_vibration_at_Γ_without_the_longitudinal_shift_in_cm⁻¹": 664, "highest_vibration_at_Γ_with_the_longitudinal_shift_in_cm⁻¹": 918}, "notes_on_the_results": {"notes": ["Electronic permittivity ε∞, with the ions held: 4.17. Well below the gap and above the vibrations, the mean gives a refractive index of 2.042.", "Born charges in e, as means over directions: Al +2.56, N −2.56.", "Static permittivity, with the ions free and the cell held: 7.97. The ions' part comes from the vibration at 664 cm⁻¹, whose kinetic energy is 66% N and 34% Al.", "Optical vibrations at Γ, without the longitudinal shift, in cm⁻¹: 664* (×3). Those marked * are infrared-active. With the field that a long polar wave brings, the highest frequency in any direction is 918 cm⁻¹."]}, "run_times": {"this_calculation": ["Our DFT code, PBE0 DFPT Γ-point phonons with their ground state (2 atoms, 432 k-points): 9 s on 16 vCPUs (Intel Xeon).", "Our DFT code, PBE0 single point (2 atoms, 5×5×5 k-mesh): 6 s on 16 vCPUs (Intel Xeon).", "Our DFT code, PBE0 DFPT permittivity and Born charges with their ground state, 2 runs (2 atoms): 3 s (5×5×5 k-mesh) and 6 s (432 k-points) on 16 vCPUs.", "Together these used 6.4 vCPU-minutes."]}}